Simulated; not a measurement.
{"formula": "La2NiPd3As4", "space_group": "P-4m2", "property": "band gap", "method": {"name": "HSE06, without phonons or spin–orbit coupling", "program": "dft", "known_error": "In our tests HSE06 closed several narrow gaps, of up to 0.3 eV, and an optical one of 0.75 eV. A zero can also be false where the real crystal has a lower symmetry."}, "values": {"band_gap_eV": 0.0}, "structure": {"cell": {"a": 4.418, "c": 9.817}, "sites": [["La", "2g", 0, 0.5, 0.2456], ["Ni", "1a", 0, 0, 0], ["Pd", "1b", 0.5, 0.5, 0], ["Pd", "2g", 0, 0.5, 0.622], ["As", "1c", 0.5, 0.5, 0.5], ["As", "1d", 0, 0, 0.5], ["As", "2g", 0, 0.5, 0.8766]], "relaxed_in": "r²SCAN", "starting_structure": "a calculated one from the Alexandria database"}, "ground_state": {"method": "r²SCAN", "program": "dft", "energy_above_hull_meV_per_atom": 56, "band_gap_eV": 0.0, "magnetic_order": "none"}, "run_times": {"this_property": ["HSE06 single point with band energies (10 atoms, 72 k-points, bands at 7 k-points): 33 s on 16 vCPUs (AMD EPYC)."]}}